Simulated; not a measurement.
{"formula": "Sc3CrAl3Ge2", "space_group": "P-62m", "property": "magnetic ground state among collinear orders", "method": {"name": "r²SCAN", "program": "dft", "known_error": "On metals of V to Ni other than oxides and halides in our tests, it told rightly whether a magnet has a net moment or is an antiferromagnet in 82 of 96, made strong magnets' net moments 14% too large on average, and gave moments to 13 of 22 that have no magnetic order. Its competing phases and elements may have used any of our builds. Put on one zero, their energies agreed within 0.13 meV per atom in nine of ten, but about one magnetic run in fifty ended in another state."}, "notes": ["The moments are spins alone, and a site's is that within a sphere whose radius is about 0.4 of its atom's shortest bond.", "r²SCAN puts the magnetic metals Cr, Fe and Co too low in energy beside many of their compounds, so one that has been made can seem unstable, most of all where that element is among its competing phases.", "Plain r²SCAN's moments in the antiferromagnetic metals that we tested were about right where the measured ones are large, but 1 to 2 μB too high where those are about 2 μB or less. Plain r²SCAN also gives moments, small or large, to many metals that have no magnetic order."], "caution": "Some of these results are doubtful; see the notes after them.", "values": {"magnetic_order": "antiferromagnetic", "kind_of_order_is_decided_in_this_method": true, "net_moment_μB_per_formula_unit": 0.0, "site_moments_μB": {"Cr": [2.77, -2.77], "Al": [0.04, -0.04, 0.0]}, "list_of_orders": [{"order": "spins opposed in none of the Cr–Cr pairs at 4.09 Å and 2/3 at 6.69 Å", "energy_meV_per_magnetic_atom": -6.7}, {"order": "parallel spins", "energy_meV_per_magnetic_atom": 0}, {"order": "the ground state's order (spins opposed in half of the Cr–Cr pairs at 4.09 Å and 2/3 at 6.69 Å)", "energy_meV_per_magnetic_atom": 1.0}, {"order": "spins opposed in none of the Cr–Cr pairs at 4.09 Å and 1/3 at 6.69 Å", "energy_meV_per_magnetic_atom": 2.9}, {"order": "spins opposed in all of the Cr–Cr pairs at 4.09 Å and none at 6.69 Å", "energy_meV_per_magnetic_atom": 58}]}, "structure": {"cell": {"a": 6.701, "c": 4.082}, "sites": [["Sc", "3f", 0.4165, 0, 0], ["Cr", "1a", 0, 0, 0], ["Al", "3g", 0.7585, 0, 0.5], ["Ge", "2d", "1/3", "2/3", 0.5]], "relaxed_in": "r²SCAN", "starting_structure": "a calculated one from the Alexandria database"}, "ground_state": {"method": "r²SCAN", "program": "dft", "energy_above_hull_meV_per_atom": 20}, "notes_on_the_results": {"notes": ["By their coarse meshes of k-points, the list's energies can be several meV off.", "Spins are opposed in half of the Cr–Cr pairs at 4.08 Å.", "This is the lowest state found from seven collinear starts. The list's distances and energies, per Cr, are from rougher runs with fewer k-points, on the structure relaxed from parallel spins. With the two compared states relaxed and with the full k-points, this state lies 4.7 meV per Cr below parallel spins. The order that is lowest in the list ends 0.9 meV per Cr above this one. The list leaves out further states, from +65 up.", "By our own fit to the orders' energies, the couplings compete. So a non-collinear order, which this search leaves out, may be lower.", "In its magnetic order, a distortion shifts atoms by up to 0.03 Å, which is averaged out in the structure that is given."]}}